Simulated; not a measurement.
{"material": "amorphous SiO₂/largely crystalline HfO₂ with an oxide layer of 75% Rb and 25% Mg", "family": "dipole layers between amorphous silica and largely crystalline hafnia", "design": {"dopant": "Rb", "codopant": "Mg", "share": 25}, "added_cations_1e14_per_cm2": {"Mg": 1.81, "Rb": 5.44}, "method": "Learned potentials made this structure. NEP89 quenched the two films, and PET-MAD relaxed them, and then, with every mass set to 25 u, melted the middle of the stack at 5000 K, held it at 3200 K for 4.5 ps, cooled it to 1400 K in 9 ps and then to 100 K, and relaxed it. r²SCAN at 500 eV (PAW, Γ point, dipole correction) then relaxed it for up to 12 steps, towards 0.12 eV/Å. Atoms tagged 0 stayed where the potentials put them, and those tagged 2 moved as one body. The undoped stacks' and crystalline oxides' values were calculated beforehand in the DFT code, with the same PAW files. A threshold shift is the vacuum step of a blank, which is the same stack with a layer of HfO₂, less this stack's.", "check_against_measurements": "This method missed its check: for six elements, differences between mean shifts were 0.32 V off, where 0.25 was allowed and predicting no change gives 0.44. That supports a large change's direction, and not its size. The other quantities are unchecked. No measured shift was compared for Rb.", "limits": "There is no silicon channel, gate metal or fixed charge, and the layer was put at the interface by hand. The potentials have no explicit long-range electrostatics. PET-MAD's energies favour large dipoles more than r²SCAN's do, so it probably exaggerates differences between layers. The slab's free faces can set its gap. The melt's height is fixed by an assumed volume for each oxide, which the added thickness mostly repeats.", "note": "This is one small glass. Its step scatters from glass to glass by 0.6 to 1.2 V, depending on the layer, so only the mean of many is a prediction. A state's shares are as the DFT code divides it among the atoms, and another division would give other shares.", "zero_of_the_shifts": "The blank only adds HfO₂ to HfO₂, which should shift nothing, yet its vacuum step lies 0.26 ± 0.05 V from that of the stack with no layer, for an unknown cause. So the zero of these shifts is unsure by about that much, and those from the blank were mostly more negative than the measured ones.", "threshold_shift_of_all_cells_V": {"mean": -1.719, "standard_error": 0.12, "cells": 122, "mean_from_the_stack_with_no_layer": -1.463}, "r2SCAN": {"vacuum_step_hafnia_less_silica_eV": 1.0, "slab_gap_eV": 3.131, "highest_filled_state_shares": {"O": 0.95, "Si": 0.0, "Hf": 0.04, "Rb": 0.01, "Mg": 0.0}, "lowest_empty_state_shares": {"O": 0.66, "Si": 0.27, "Hf": 0.0, "Rb": 0.06, "Mg": 0.01}, "threshold_shift_V": -1.547, "largest_force_left_eV_per_angstrom": 0.587, "dopants": {"Mg": {"effective_coordination_number": 3.93, "oxygen_bond_angstrom": 1.968, "share_of_its_oxygens_on_Si": 0.75, "share_of_its_oxygens_on_Hf": 0.5}, "Rb": {"effective_coordination_number": 4.94, "oxygen_bond_angstrom": 2.862, "share_of_its_oxygens_on_Si": 0.58, "share_of_its_oxygens_on_Hf": 0.46}}, "Si_O_Si_bridges": 44, "oxygens_on_one_Si": 8, "O_O_bonds": 0}, "structure_from_the_learned_potentials": {"cell_angstrom": [10.5, 10.5, 29.0], "elements": "O O Si Si O O O O O Si O O O Si Si Si O O Si O Si O O Si O Si O Si O O O O O O O Si Si O Si O Si Si Si O O O Si Si O Si O O O O Si O O Si O O O O O O Si O O O O O Si O Hf O O O O Hf Hf Hf O O O O O Hf O Hf O Hf O O O O Hf Hf O O Hf O O O Hf Hf Hf O O O O Hf O O Hf O O Hf Hf O O O O O O O O Hf O Hf O O O O Hf O O O Hf Hf O Hf O O Hf O Rb Mg O O O Rb Rb Mg O Rb O Rb Rb", "tags": "0101110001010011111010110011101101100000001000010100000110111011010100112212122211112121211122221212111212221122211211221221111211121221222112121111111111111", "positions_angstrom": [[4.548, 9.423, 6.205], [9.949, 3.53, 9.232], [1.286, 8.733, 8.814], [0.714, 2.57, 9.652], [5.074, 4.101, 15.281], [3.955, 1.359, 10.598], [8.358, 1.677, 8.376], [8.595, 7.397, 7.669], [8.01, 4.345, 7.481], [4.696, 5.635, 10.056], [7.079, 8.586, 5.716], [0.255, 1.641, 10.891], [4.397, 6.359, 8.592], [4.321, 5.8, 7.096], [5.985, 8.037, 11.447], [5.316, 0.426, 10.886], [8.931, 8.58, 9.93], [3.527, 9.185, 14.206], [9.976, 5.865, 11.748], [0.946, 1.65, 8.358], [9.379, 7.243, 9.116], [2.76, 8.645, 8.127], [6.347, 1.137, 9.82], [4.579, 3.599, 13.765], [8.089, 6.135, 5.489], [7.242, 4.876, 6.136], [7.466, 8.427, 12.003], [3.689, 2.71, 9.71], [5.495, 0.474, 12.439], [6.336, 0.711, 5.234], [5.35, 9.268, 10.535], [3.514, 5.818, 11.138], [6.229, 2.314, 7.273], [5.159, 7.711, 12.793], [3.066, 4.192, 13.273], [0.662, 1.818, 6.747], [0.393, 9.435, 6.14], [3.767, 2.085, 8.207], [6.037, 2.273, 5.675], [2.039, 2.406, 6.171], [8.977, 3.139, 7.944], [6.831, 1.205, 8.273], [0.682, 0.158, 11.422], [0.237, 0.528, 5.841], [6.647, 10.227, 7.652], [4.456, 2.57, 5.534], [3.451, 2.866, 6.79], [9.007, 8.647, 11.547], [1.895, 8.942, 5.698], [2.609, 5.514, 12.465], [9.952, 2.892, 6.662], [6.951, 3.549, 5.164], [3.434, 4.455, 7.072], [9.718, 8.455, 5.546], [8.378, 7.651, 6.081], [4.729, 3.996, 9.819], [2.162, 3.251, 9.996], [3.227, 8.516, 6.553], [9.733, 10.04, 11.981], [1.103, 5.55, 11.858], [1.813, 0.168, 12.525], [3.613, 6.975, 6.225], [5.67, 3.865, 12.684], [5.926, 6.612, 10.597], [6.135, 9.835, 6.155], [9.273, 6.01, 10.203], [0.512, 7.299, 8.991], [9.905, 7.476, 12.237], [0.296, 9.447, 7.753], [5.799, 5.492, 6.53], [4.102, 7.714, 14.087], [1.142, 9.698, 10.124], [1.416, 0.163, 22.306], [5.251, 8.917, 21.827], [1.112, 8.89, 18.089], [0.048, 0.167, 23.779], [1.123, 7.175, 20.186], [9.253, 1.913, 23.407], [1.415, 7.163, 22.305], [9.253, 8.912, 23.409], [2.83, 3.472, 16.646], [8.973, 2.413, 17.85], [3.906, 3.57, 19.653], [8.803, 5.424, 18.104], [5.296, 7.166, 23.785], [7.684, 7.174, 18.558], [8.108, 0.163, 23.835], [5.0, 5.448, 19.709], [2.528, 1.913, 22.023], [10.194, 5.455, 19.746], [3.61, 5.63, 18.093], [4.772, 7.012, 15.326], [0.049, 7.166, 23.78], [8.108, 3.664, 23.834], [4.0, 8.912, 23.41], [6.665, 7.163, 22.312], [6.257, 8.546, 18.132], [0.001, 5.419, 21.822], [2.339, 0.053, 18.393], [7.776, 1.914, 22.023], [3.881, 7.152, 20.078], [9.186, 0.218, 19.572], [7.721, 3.764, 18.5], [1.416, 3.663, 22.306], [5.09, 8.944, 19.641], [8.107, 7.162, 23.836], [5.296, 0.165, 23.784], [7.777, 5.414, 22.022], [5.819, 2.339, 17.786], [5.242, 1.863, 19.749], [7.779, 8.913, 22.023], [5.297, 3.665, 23.786], [4.0, 5.413, 23.412], [1.074, 5.508, 18.19], [1.088, 3.771, 20.192], [4.001, 1.912, 23.412], [4.306, 2.292, 16.31], [6.396, 7.07, 20.199], [0.001, 8.918, 21.823], [5.25, 5.418, 21.828], [3.569, 8.84, 18.258], [0.048, 3.665, 23.778], [2.855, 3.664, 23.834], [9.004, 8.483, 17.93], [1.31, 1.967, 18.317], [10.193, 1.911, 19.608], [6.425, 3.671, 20.136], [6.665, 0.162, 22.312], [6.338, 0.189, 20.152], [9.07, 3.704, 20.017], [9.075, 7.167, 20.076], [2.856, 0.163, 23.834], [2.412, 7.236, 18.669], [0.001, 1.918, 21.821], [2.529, 8.914, 22.019], [1.157, 0.099, 20.148], [9.252, 5.413, 23.408], [6.664, 3.664, 22.312], [5.249, 1.919, 21.828], [2.273, 3.858, 18.521], [3.882, 0.418, 19.612], [2.855, 7.163, 23.833], [10.142, 8.975, 19.591], [2.528, 5.414, 22.021], [0.239, 4.021, 15.488], [3.699, 0.409, 13.343], [6.254, 5.432, 18.026], [2.803, 6.77, 13.506], [4.167, 2.056, 14.282], [2.895, 8.394, 11.343], [0.906, 9.027, 14.887], [4.844, 5.581, 16.545], [9.232, 4.866, 12.693], [7.643, 0.136, 17.162], [3.282, 0.703, 16.733], [7.926, 2.575, 11.858], [7.103, 5.895, 13.927]]}, "structure_after_r2SCAN": {"cell_angstrom": [10.5, 10.5, 29.0], "elements": "O O Si Si O O O O O Si O O O Si Si Si O O Si O Si O O Si O Si O Si O O O O O O O Si Si O Si O Si Si Si O O O Si Si O Si O O O O Si O O Si O O O O O O Si O O O O O Si O Hf O O O O Hf Hf Hf O O O O O Hf O Hf O Hf O O O O Hf Hf O O Hf O O O Hf Hf Hf O O O O Hf O O Hf O O Hf Hf O O O O O O O O Hf O Hf O O O O Hf O O O Hf Hf O Hf O O Hf O Rb Mg O O O Rb Rb Mg O Rb O Rb Rb", "tags": "0101110001010011111010110011101101100000001000010100000110111011010100112212122211112121211122221212111212221122211211221221111211121221222112121111111111111", "positions_angstrom": [[4.548, 9.423, 6.205], [9.946, 3.566, 9.204], [1.286, 8.733, 8.814], [0.689, 2.592, 9.638], [3.902, 4.276, 15.389], [3.912, 1.35, 10.579], [8.358, 1.677, 8.376], [8.595, 7.397, 7.669], [8.01, 4.345, 7.481], [4.603, 5.657, 10.068], [7.079, 8.586, 5.716], [0.187, 1.675, 10.854], [4.397, 6.359, 8.592], [4.321, 5.8, 7.096], [5.922, 8.012, 11.522], [5.276, 0.428, 10.907], [8.889, 8.614, 9.897], [3.378, 9.191, 14.048], [9.8, 5.93, 11.76], [0.946, 1.65, 8.358], [9.366, 7.268, 9.12], [2.76, 8.645, 8.127], [6.306, 1.119, 9.808], [4.124, 3.607, 13.898], [8.089, 6.135, 5.489], [7.242, 4.876, 6.136], [7.405, 8.459, 11.998], [3.655, 2.711, 9.718], [5.415, 0.569, 12.461], [6.336, 0.711, 5.234], [5.294, 9.265, 10.611], [3.312, 5.875, 10.996], [6.229, 2.314, 7.273], [5.126, 7.672, 12.877], [2.83, 4.072, 12.924], [0.662, 1.818, 6.747], [0.393, 9.435, 6.14], [3.767, 2.085, 8.207], [6.037, 2.273, 5.675], [2.039, 2.406, 6.171], [8.977, 3.139, 7.944], [6.831, 1.205, 8.273], [0.591, 0.188, 11.381], [0.237, 0.528, 5.841], [6.647, 10.227, 7.652], [4.456, 2.57, 5.534], [3.451, 2.866, 6.79], [8.932, 8.696, 11.518], [1.895, 8.942, 5.698], [2.416, 5.498, 12.33], [9.952, 2.892, 6.662], [6.951, 3.549, 5.164], [3.434, 4.455, 7.072], [9.718, 8.455, 5.546], [8.378, 7.651, 6.081], [4.703, 3.999, 9.897], [2.136, 3.271, 9.962], [3.227, 8.516, 6.553], [9.637, 10.1, 11.926], [0.9, 5.544, 11.775], [1.711, 0.209, 12.481], [3.613, 6.975, 6.225], [5.513, 3.863, 13.215], [5.826, 6.593, 10.664], [6.135, 9.835, 6.155], [9.161, 6.043, 10.18], [0.512, 7.299, 8.991], [9.858, 7.548, 12.181], [0.296, 9.447, 7.753], [5.799, 5.492, 6.53], [3.941, 7.709, 14.056], [1.1, 9.718, 10.102], [-0.313, 0.608, 22.164], [3.522, 9.362, 21.684], [-0.56, 9.332, 17.947], [-1.681, 0.612, 23.636], [-0.598, 7.622, 20.027], [7.524, 2.358, 23.264], [-0.314, 7.608, 22.162], [7.524, 9.356, 23.266], [1.436, 3.87, 16.474], [7.369, 2.847, 17.678], [2.23, 4.034, 19.474], [7.156, 5.833, 17.957], [3.567, 7.611, 23.643], [5.995, 7.587, 18.409], [6.379, 0.608, 23.692], [3.316, 5.893, 19.588], [0.799, 2.358, 21.88], [8.532, 5.895, 19.588], [2.0, 6.119, 17.865], [4.441, 7.094, 15.41], [-1.68, 7.611, 23.637], [6.379, 4.109, 23.691], [2.271, 9.357, 23.268], [4.936, 7.608, 22.169], [4.596, 9.011, 18.005], [-1.728, 5.864, 21.679], [0.641, 0.493, 18.216], [6.047, 2.358, 21.88], [2.162, 7.594, 19.934], [7.514, 0.662, 19.411], [6.092, 4.167, 18.394], [-0.314, 4.108, 22.163], [3.412, 9.388, 19.482], [6.378, 7.607, 23.693], [3.567, 0.61, 23.641], [6.048, 5.859, 21.88], [4.203, 2.633, 17.714], [3.563, 2.293, 19.654], [6.05, 9.358, 21.88], [3.568, 4.11, 23.643], [2.271, 5.858, 23.269], [-0.549, 5.96, 18.042], [-0.56, 4.203, 19.994], [2.272, 2.357, 23.27], [2.839, 2.553, 16.233], [4.677, 7.531, 20.046], [-1.728, 9.363, 21.68], [3.521, 5.863, 21.685], [1.896, 9.279, 18.052], [-1.681, 4.11, 23.635], [1.126, 4.109, 23.691], [7.338, 8.875, 17.781], [-0.334, 2.431, 18.076], [8.55, 2.34, 19.454], [4.74, 4.077, 20.014], [4.936, 0.607, 22.169], [4.618, 0.61, 20.03], [7.406, 4.119, 19.896], [7.359, 7.586, 19.928], [1.127, 0.608, 23.691], [0.738, 7.671, 18.536], [-1.728, 2.363, 21.678], [0.8, 9.359, 21.876], [-0.522, 0.591, 19.96], [7.523, 5.858, 23.265], [4.935, 4.109, 22.169], [3.52, 2.364, 21.685], [0.644, 4.317, 18.304], [2.19, 0.895, 19.374], [1.126, 7.608, 23.69], [8.437, 9.394, 19.431], [0.799, 5.859, 21.878], [-1.085, 3.039, 15.444], [3.557, 0.459, 13.293], [4.638, 5.784, 18.013], [2.719, 6.694, 13.412], [3.638, 2.063, 14.361], [2.837, 8.455, 11.382], [0.784, 9.267, 14.931], [3.434, 5.818, 16.465], [8.944, 5.035, 12.71], [6.053, 0.508, 16.903], [1.534, 1.087, 16.436], [7.498, 3.027, 11.675], [6.902, 5.876, 14.61]]}, "run_times": ["melt and quench of 2 cells with the learned potential PET-MAD, 64 runs (157 atoms): 2,213 to 6,063 s each on 4 vCPUs (AMD EPYC, Intel Xeon).", "r²SCAN relaxation, 122 runs (157 atoms): 121 to 1,077 s each on 16 vCPUs (AMD EPYC, Intel Xeon).", "HSE06 single point, 4 runs (157 atoms): 434 to 821 s each on 16 vCPUs (AMD EPYC, Intel Xeon)."]}